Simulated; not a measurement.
{"formula": "CaNb2F12", "space_group": "C2", "property": "one free layer's structure and bands, and the energy to peel it off the crystal", "method": {"name": "r²SCAN+rVV10, with HSE06 for the gap that is marked so", "program": "dft", "known_error": "In our tests its exfoliation energies lay within the wide scatter of measurements for three crystals and 35% under the one measurement for a fourth, the gaps of 11 monolayers were on average a fifth narrower than tunnelling spectra give on a substrate (which itself narrows them), and the ionisation energies of three dichalcogenides were within 0.15 eV of the usual values on a substrate, so that with the narrow gaps their affinities came out 0.4 to 0.6 eV too large, while wide-gap BN's ionisation energy was 1.5 eV too small. Those tests were all without HSE06."}, "notes": ["The layer's values leave out spin–orbit coupling.", "The shortest contact between the crystal's layers is F–F.", "The layer was relaxed with about 14 Å of vacuum between its images, keeping its symmetry, and wasn't tested for distortions or unstable vibrations. Its cell is converged to about 0.3% by its stress, with any steps made between relaxations in fixed cells.", "The space group and the ground state are the bulk crystal's, as are the sizes of the errors in the later notes, though their warnings about the method hold for the layer too.", "The remaining notes are on the crystal's structure and ground state.", "The gap of a halide in r²SCAN+rVV10 is typically 25 to 35% too narrow, by our tests."], "caution": "Some of these results are doubtful; see the notes after them.", "structure": {"free_layer": {"layer_group_in_its_standard_setting": "p312", "cell": {"a": 5.067, "b": 5.067, "gamma": 120.0}, "columns": ["element", "x", "y", "height_Å"], "atoms": [["Ca", 0.6667, 0.3333, 0.0], ["Nb", 0.0, 0.0, -2.688], ["Nb", 0.0, 0.0, 2.688], ["F", 0.3158, 0.3146, -3.608], ["F", 0.6854, 0.0012, -3.608], ["F", 0.9988, 0.6842, -3.608], ["F", 0.2995, 0.006, -1.395], ["F", 0.7065, 0.7005, -1.395], ["F", 0.994, 0.2935, -1.395], ["F", 0.2995, 0.2935, 1.395], ["F", 0.7065, 0.006, 1.395], ["F", 0.994, 0.7005, 1.395], ["F", 0.3158, 0.0012, 3.608], ["F", 0.6854, 0.6842, 3.608], ["F", 0.9988, 0.3146, 3.608]], "relaxed_in": "r²SCAN+rVV10"}, "bulk_crystal": {"cell": {"a": 5.071, "b": 8.723, "c": 9.766, "beta": 100.72}, "sites": [["Ca", "2a", 0, 0, 0], ["Nb", "4c", 0.0998, 0.6659, 0.2802], ["F", "4c", 0.0938, 0.8156, 0.8551], ["F", "4c", 0.1008, 0.5186, 0.8548], ["F", "4c", 0.153, 0.1639, 0.8545], ["F", "4c", 0.1852, 0.6653, 0.6256], ["F", "4c", 0.2081, 0.0067, 0.6257], ["F", "4c", 0.2106, 0.3259, 0.6254]], "relaxed_in": "r²SCAN+rVV10", "starting_structure": "a guess, made by putting other elements into another crystal's structure, and relaxing or resizing it with learned potentials"}}, "values": {"exfoliation_energy_meV_per_Å2": 13.4, "exfoliation_energy_meV_per_atom": 20, "exfoliation_energy_from_a_better_stacking_meV_per_Å2": 13.9, "layer_band_gap_eV": 6.34, "layer_gap_is_direct": null, "layer_least_direct_gap_eV": 6.35, "layer_least_direct_gap_at": "M", "layer_band_gap_hse06_eV": 7.84, "layer_ionisation_energy_eV": 10.92, "layer_electron_affinity_eV": 4.58, "layer_magnetic_order": "none", "layer_thickness_between_outermost_nuclei_Å": 7.22, "layer_strain_when_freed_percent": {"least": 0.0, "greatest": 0.6}, "layer_spacing_in_the_crystal_Å": 9.6, "shortest_contact_between_layers_Å": 2.8}, "ground_state": {"method": "r²SCAN+rVV10", "program": "dft", "energy_above_hull_meV_per_atom": 6, "magnetic_order": "none"}, "notes_on_the_results": {"notes": ["By an estimate from runs of rigid layers, the crystal would gain 0.5 meV/Å² by sliding its layers to another stacking.", "The layer's gap comes out indirect, with its valence top at Γ and its conduction bottom at M, but by under 0.1 eV, too little for the method to settle.", "In HSE06, by the DFT code, at the same positions and without spin–orbit coupling, the layer's gap is 7.84 eV, direct or nearly so. The crystal's gap in HSE06 is 7.66 eV.", "The remaining notes are on the crystal's structure and ground state.", "The crystal's relaxation began in space group P1 with 15 atoms in the primitive cell, and ended within 0.03 Å of the higher symmetry of space group C2."]}, "run_times": {"this_property": ["r²SCAN+rVV10 single point, 8 runs (15 atoms, 75 k-points): 7 to 10 s each on 16 vCPUs (AMD EPYC), summing to 71 s.", "r²SCAN+rVV10 single point, 2 runs (15 atoms, 25 k-points, cell with vacuum): 13 to 25 s each on 4 vCPUs (AMD EPYC).", "r²SCAN+rVV10 relaxation in a fixed cell, 4 runs (15 atoms, 25 k-points, cell with vacuum): from 9 s (5 steps) to 13 s (7 steps) on 16 vCPUs (AMD EPYC), summing to 44 s.", "r²SCAN+rVV10 single point with band energies (15 atoms, 25 k-points, bands at 21 k-points, cell with vacuum): 8 s on 16 vCPUs (AMD EPYC).", "r²SCAN+rVV10 single point with band energies (15 atoms, 25 k-points, bands at 10 k-points, cell with vacuum): 16 s on 4 vCPUs (AMD EPYC).", "HSE06 single point with band energies, 2 runs (15 atoms): 24 s (32 k-points, bands at 9 k-points) and 28 s (16 k-points, bands at 2 k-points, cell with vacuum) on 16 vCPUs (AMD EPYC).", "Together these used 50 vCPU-minutes."]}}